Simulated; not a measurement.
{"formula": "Na2ZrGeTe4", "space_group": "P2/m", "property": "relaxed structure and formation energy", "method": {"name": "r²SCAN+rVV10", "program": "dft"}, "notes": ["A learned potential took the relaxation's first steps, and DFT finished it. No distortion of lower symmetry was looked for, except any that an order of spins or orbitals brings, so the crystal may be unstable against one.", "The values with spin–orbit coupling rest on a further run, with no atom moved. All the others leave it out.", "The hull is built from a list of measured and predicted phases of these elements, in the same method. Most of those were relaxed by a learned potential and then loosely by DFT, which in a few left the potential's cell as it was.", "In our tests the cohesive energies of 22 transition metals missed by 0.4 eV per atom on average, and a compound carries its elements' errors in proportion.", "A label such as Na1 counts that element's sites, in the structure's order.", "Our list of phases has no other structure of this formula, so none was compared."], "caution": "Some of these results are doubtful; see the notes after them.", "structure": {"cell": {"a": 7.421, "b": 4.219, "c": 7.689, "beta": 107.69}, "sites": [["Na", "1a", 0, 0, 0], ["Na", "1e", 0.5, 0.5, 0], ["Zr", "1f", 0, 0.5, 0.5], ["Ge", "1g", 0.5, 0, 0.5], ["Te", "2m", 0.2387, 0, 0.7203], ["Te", "2n", 0.2537, 0.5, 0.2786]], "relaxed_in": "r²SCAN+rVV10", "before_relaxation": {"source": "a calculated one from the Alexandria database", "space_group": "P2/m", "cell": {"a": 7.493, "b": 4.258, "c": 7.807, "beta": 107.52}, "sites": [["Na", "1a", 0, 0, 0], ["Na", "1e", 0.5, 0.5, 0], ["Zr", "1f", 0, 0.5, 0.5], ["Ge", "1g", 0.5, 0, 0.5], ["Te", "2m", 0.2369, 0, 0.7172], ["Te", "2n", 0.2538, 0.5, 0.2815]]}}, "values": {"formation_energy_eV_per_atom": -0.85, "energy_above_hull_meV_per_atom": 21, "cohesive_energy_eV_per_atom": 3.64, "band_gap_eV": 0.22, "gap_is_direct": false, "least_direct_gap_eV": 0.42, "density_g_per_cm3": 5.21, "volume_Å3_per_atom": 28.67, "magnetic_order": "none", "formation_energy_with_spin_orbit_eV_per_atom": -0.843, "band_gap_with_spin_orbit_eV": 0.21, "least_direct_gap_with_spin_orbit_eV": 0.34, "dimensions_of_bonding": 3, "is_polar": false, "nearest_neighbours_Å": {"Zr–Te": 2.9, "Ge–Te": 2.94, "Na–Te": 3.17}, "neighbours": {"Na1": "6 Te (2 at 3.17 and 4 at 3.18 Å) [NaTe₆ octahedron, angles 83 to 97°]", "Na2": "6 Te at 3.21 Å [NaTe₆ octahedron, angles 82 to 98°]", "Zr": "6 Te (2 at 2.90 and 4 at 2.94 Å) [ZrTe₆ octahedron]", "Ge": "6 Te (2 at 2.94 and 4 at 2.97 Å) [GeTe₆ octahedron, angles 86 to 94°]", "Te1": "1 Ge at 2.94 Å, 2 Zr at 2.94 Å and 3 Na (1 at 3.17 and 2 at 3.21 Å)", "Te2": "1 Zr at 2.90 Å, 2 Ge at 2.97 Å and 3 Na (2 at 3.18 and 1 at 3.21 Å)"}, "lowest_mixture_of_other_formulas": [{"formula": "Na2ZrTe3", "space_group": "C2/m", "share_of_atoms": 0.536, "formation_energy_eV_per_atom": -1.127, "structure_is_by_analogy": true}, {"formula": "ZrGeTe4", "space_group": "Cmc2_1", "share_of_atoms": 0.214, "formation_energy_eV_per_atom": -0.602, "structure_is_from": "the Materials Project"}, {"formula": "Na4Ge2Te5", "space_group": "P-1", "share_of_atoms": 0.196, "formation_energy_eV_per_atom": -0.702, "structure_is_from": "the Materials Project"}, {"formula": "Ge", "share_of_atoms": 0.054}], "energy_above_that_mixture_meV_per_atom": 21}, "notes_on_the_results": {"notes": ["With a gap as narrow as this crystal's, r²SCAN+rVV10 can put the wrong valley lowest, as it does in Ge.", "Through its 6 Te, Na1 shares edges with 6 Na, 4 Zr and 2 Ge, and corners with 6 Ge. Through its 6 Te, Na2 shares edges with 6 Na, 2 Zr and 4 Ge, and corners with 6 Zr. Through its 6 Te, Zr shares edges with 6 Na, 2 Zr and 4 Ge, and corners with 6 Na. Through its 6 Te, Ge shares edges with 6 Na, 4 Zr and 2 Ge, and corners with 6 Na.", "The formation energy is relative to bcc Na, ω-Zr (lower in r²SCAN+rVV10 than its usual form), diamond Ge and trigonal Te.", "No moments survive from a start with parallel spins.", "The band gap is indirect, from the zone-boundary point k = (0, 0.5, 0) to Γ. The least direct gap lies at the zone-boundary point k = (0.5, 0, −0.5). Here k is in the reciprocal axes of the conventional cell.", "Spin–orbit coupling changes the gap by at most a third, and on average narrows the direct gaps by under a third of the least one, so the bands are taken not to be inverted by it.", "In r²SCAN+rVV10, a gap as narrow as this crystal's is often half the real one, or less."], "on_the_method": {"known_error": "On compounds with a large volume per atom in our tests, it missed measured formation enthalpies by 0.06 eV per atom and volumes by 1.7% on average. Its competing phases and elements may have used any of our builds. Put on one zero, their energies agreed within 0.13 meV per atom in nine of ten, but about one magnetic run in fifty ended in another state."}}, "run_times": {"relaxation_and_ground_state": ["The learned potential PET-MAD, first guess at the structure, which DFT may not use (8 atoms): 11 s on 4 vCPUs (AMD EPYC).", "r²SCAN+rVV10 single point, 5 runs (8 atoms): from 8 s (54 k-points) to 15 s (168 k-points) on 4 vCPUs (Intel Xeon), summing to 58 s.", "r²SCAN+rVV10 single point (8 atoms, 256 k-points): 8 s on 16 vCPUs (Intel Xeon).", "r²SCAN+rVV10 relaxation (8 atoms, 80 k-points, 5 steps): 5 s on 16 vCPUs (AMD EPYC).", "r²SCAN+rVV10 single point with band energies (8 atoms, 96 k-points, bands at 181 k-points): 13 s on 16 vCPUs (Intel Xeon).", "r²SCAN+rVV10 single point with band energies (8 atoms, 96 k-points, bands at 26 k-points): 17 s on 4 vCPUs (Intel Xeon).", "r²SCAN+rVV10+SOC single point with band energies, 2 runs (8 atoms, 54 k-points): 5 s (bands at 12 k-points) and 21 s (with a search for the band edges over many further k-points) on 16 vCPUs.", "Together these used 20 vCPU-minutes."]}}